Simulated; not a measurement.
{"fragment": "AlI", "formula": "AlI", "face": "γ-TiAl(110)", "about": "Part of a network of reactions for the thermal atomic layer deposition of TiAl on itself. The slab was cut from the crystal at rev-vdW-DF2's lattice (a = 2.808, c = 4.064 Å), and is 8.4 Å thick, with its lowest 57% of atoms held and Al outermost. Its indices are those of the usual four-atom cell, whose a is √2 times that one. In rev-vdW-DF2 it had the lowest surface energy, by only 1 to 3%, of 8 endings of 5 low-index faces that aren't polar, each in its smallest cell, at chemical potentials midway between those of the film's equilibria with its two neighbouring solids. In rev-vdW-DF2's tests of this slab with Cl, CO and an adatom, a finer k-mesh than the energies' moved an energy of adsorption by up to 0.02 eV (1.3%), a wider cell (where the site was the same) by 0.02 eV (1.4%), and more held layers by 0.09 eV (6.0%), where the percentages are of those energies' mean size. The film is taken to be this form of the crystal, though it may grow in another, or be amorphous. The clean slab has no moment in rev-vdW-DF2, but r²SCAN+rVV10 has a magnetic state that is 5 meV an atom lower, which isn't used.", "method": "Plane-wave PAW DFT. rev-vdW-DF2 made the structures and vibrations, from starts that learned potentials proposed, and r²SCAN+rVV10, optB88-vdW and RPBE are single points on those structures. optB88-vdW is close kin to rev-vdW-DF2, so their agreement shows little, and RPBE has no dispersion, so it binds large fragments too weakly. A star marks what is adsorbed. Each fragment is alone in its cell on a clean face, where a film that grows is crowded and rough. Energies are electronic, with no zero-point energy unless they say so. The slab is Al48Ti36, with its lowest 48 atoms held, in a cell of 1.37 nm² by 27.5 Å, with a dipole correction. Its k-mesh is 2×2 shifted for structures and 3×3 for energies, which are extrapolated from a Gaussian smearing of 0.2 eV. Each energy had a search for lower electronic states. rev-vdW-DF2's also tested for a magnet, and the other methods have spin only where it found one. Free molecules and solids were relaxed in rev-vdW-DF2 too, in cells and meshes of their own, and each method has one cutoff for them and the slab. Atoms count as bonded within 1.22 times the sum of their covalent radii plus 0.1 Å, and hollows of different stacking aren't told apart. Wavenumbers are with the slab held still, so by the reduced mass the stretch of a bond to one of its atoms is too low, by up to about half where that atom is much the lighter.", "search": "The learned potential PET-MAD relaxed 40 starts, which were made by docking it at random sites. It then tried 16 changes to the lowest. Another learned potential relaxed 48 more starts. DFT relaxed 2 of the proposed structures.", "known_errors": ["Against 9 binding energies of H, O and small molecules on Ru, Rh and Ir, derived from measurements, the mean absolute error was 0.33 eV (29% of the mean size) in rev-vdW-DF2, 0.49 (43%) in r²SCAN+rVV10, 0.33 (29%) in optB88-vdW and 0.29 (25%) in RPBE. In rev-vdW-DF2, all of them were too strong. RPBE's error is mostly that of NH₃ and two alkanes, which it binds too weakly or not at all. In rev-vdW-DF2, 7 differences between them of over 0.2 eV (0.61 on average) were 25% off, and 100% had the right sign. So rev-vdW-DF2 missed our pass mark (0.2 eV and 25%, with differences under 50% off and 85% right in sign). Trends between faces are barely tested. No measured case had a halogen, a precursor or a large ligand, or was on Mo or a compound.", "In all 26 whole reactions that were checked against tabulated enthalpies (of metal halides, carbonyls and RuO₄), all four methods put the way from the gaseous precursor to the film too far uphill, by a mean 1.6 to 1.9 eV a molecule (47% to 57% of the mean size). Their spread doesn't show this error, and how it's shared among the steps is unknown.", "A random 75 early fragments were searched again, about three times as hard and from another seed. In rev-vdW-DF2 that found a state over 0.1 eV lower (3% of a mean formation energy) in 6 of them, by at most 0.8 eV. The larger ones among them had had about 50 to 65 starts on PET-MAD, where later ones have 112."], "adsorption_energy_eV": {"reaction": "AlI(g) → AlI*", "rev-vdW-DF2": -2.47, "r²SCAN+rVV10": -2.95, "optB88-vdW": -2.39, "RPBE": -2.11, "range": "0.84 eV, 34% of their mean size (0.56 eV without RPBE)", "signs": "agree"}, "formation_energy_eV": {"reaction": "Al(solid) + HI(g) → AlI* + 0.5 H2(g)", "rev-vdW-DF2": -1.97, "r²SCAN+rVV10": -2.1, "optB88-vdW": -2.07, "RPBE": -1.7, "range": "0.40 eV, 20% of their mean size (0.13 eV without RPBE)", "signs": "agree"}, "desorption": {"about": "Whole, by detailed balance with an ideal gas, assuming that every collision sticks with no barrier, on 15 sites a nm². It may react sooner. The adsorbate's atoms vibrate harmonically on a rigid slab, with imaginary modes and those under 50 cm⁻¹ raised to that, which understates the entropy of what is loosely bound.", "°C": [200, 300, 400], "rev-vdW-DF2_zero_point_change_on_adsorbing_eV": 0.04, "free_energy_of_adsorption_at_10_Pa_eV": {"rev-vdW-DF2": [-1.24, -1.0, -0.75], "r²SCAN+rVV10": [-1.73, -1.48, -1.24], "optB88-vdW": [-1.16, -0.92, -0.68], "RPBE": [-0.88, -0.64, -0.39]}, "log10_rate_constant_per_s": {"rev-vdW-DF2": [-9.4, -5.0, -1.9], "r²SCAN+rVV10": [-14.6, -9.3, -5.6], "optB88-vdW": [-8.6, -4.3, -1.3], "RPBE": [-5.6, -1.8, 0.8], "range": [9.0, 7.5, 6.4], "range_without_RPBE": [6.0, 5.0, 4.3]}}, "in_rev-vdW-DF2": {"bonded": "Al to 4 Al and 1 Ti", "bonds_to_the_slab_Å": {"Al1–Ti(s)": [2.54], "Al1–Al(s)": [2.83, 2.83, 2.83, 2.83]}, "own_bonds_Å": {"Al1–I2": 2.51}, "bader_charge_e": -0.35, "bader_charges_e": {"Al1": 0.35, "I2": -0.7}, "work_function_eV": {"clean": 4.29, "with_it": 4.55}, "d_band_centre_of_the_bonded_atoms_when_clean_eV": 1.13, "largest_move_of_a_slab_atom_Å": 0.13, "wavenumbers_cm-1": "17 18 93 98 192 407", "structure_Å": "Al1 0.00 0.00 1.16; I2 0.00 -0.01 3.67; Ti(s) 0.00 0.00 -1.38; Al(s) -2.16 -1.40 -0.01; Al(s) 2.16 -1.39 -0.01; Al(s) -2.16 1.39 -0.01; Al(s) 2.16 1.40 -0.01"}, "run_times": ["a search for a fragment's poses with the learned potential PET-MAD (86 atoms): 168 s on 16 vCPUs (AMD EPYC).", "relaxations with a learned potential, and not DFT (86 atoms): 2 s on one shared H100.", "rev-vdW-DF2 relaxation of a slab, 3 runs (84 to 86 atoms): 24 to 264 s each on 16 vCPUs (AMD EPYC).", "rev-vdW-DF2 single point on a slab, with a search for lower electronic states, 3 runs (84 to 86 atoms): 22 to 496 s each on 16 vCPUs (AMD EPYC, Intel Xeon).", "r²SCAN+rVV10 single point on a slab, with a search for lower electronic states, 2 runs (84 to 86 atoms): 122 to 133 s each on 16 vCPUs (AMD EPYC).", "optB88-vdW single point on a slab, with a search for lower electronic states, 2 runs (84 to 86 atoms): 37 to 57 s each on 16 vCPUs (AMD EPYC).", "RPBE single point on a slab, with a search for lower electronic states, 2 runs (84 to 86 atoms): 27 to 44 s each on 16 vCPUs (AMD EPYC).", "rev-vdW-DF2 force constants of an adsorbate by finite differences in the DFT code (86 atoms): 152 s on 16 vCPUs (AMD EPYC)."]}